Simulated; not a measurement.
{"formula": "RbInO2", "space_group": "R-3m", "property": "band gap", "method": {"name": "HSE06, without phonons or spin–orbit coupling, but for the values that name the coupling", "program": "dft", "known_error": "In our tests on 31 oxides and halides of Zn, Cd, Ga, In, Ge, Sn or Sb, HSE06's gap was nearly always narrower than the measured one, by 0.55 eV on average."}, "notes": ["Coordinates of k are in the reciprocal axes of the conventional cell."], "values": {"band_gap_eV": 3.62, "gap_type": "indirect", "valence_top_at": "zone-boundary point k = (0.5, 0, 0.5)", "conduction_bottom_at": "Γ", "least_direct_gap_eV": 3.8, "least_direct_gap_at": "Γ", "band_gap_with_spin_orbit_eV": 3.62}, "structure": {"cell": {"a": 3.346, "c": 19.199}, "sites": [["Rb", "3a", 0, 0, 0], ["In", "3b", 0, 0, 0.5], ["O", "6c", 0, 0, 0.225]], "relaxed_in": "r²SCAN", "starting_structure": "a calculated one, made by putting other elements into a structure from the Materials Project or the Crystallography Open Database and relaxing it with the learned potential PET-OMat"}, "ground_state": {"method": "r²SCAN", "program": "dft", "energy_above_hull_meV_per_atom": 0, "band_gap_eV": 2.77, "magnetic_order": "none"}, "notes_on_the_results": {"notes": ["Spin–orbit coupling doesn't change the gap in r²SCAN on this structure, and so is taken not to change HSE06's."]}, "run_times": {"this_property": ["HSE06 single point with band energies (4 atoms, 196 k-points, bands at 2 k-points): 6 s on 16 vCPUs (Intel Xeon 6975P-C).", "r²SCAN+SOC single point with band energies (4 atoms, 196 k-points, with a search for the band edges over many further k-points): 10 s on 4 vCPUs (Intel Xeon).", "Together these used 2.3 vCPU-minutes.", "Of these, the runs added for a study of the band edges with spin–orbit coupling (methods run: r²SCAN+SOC) used 40 vCPU-seconds.", "A calculation may also rest on runs that weren't added for it."]}}